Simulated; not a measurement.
{"subject": "Diffusion of one Au adatom on TiN(111), with a full layer of O in the places of the next N", "series": ["Adatoms on TiN(111), with a full layer of O in the places of the next N, in which the adatom changes"], "substrate": "The cell has Ti₄₈N₃₆O₂₄ and one adatom, in 10.35 × 10.35 Å at 120°, and is 24.7 Å high. The slab was cut from the bulk crystal, with 7 atomic layers, of which 4 are Ti. The lowest 3 are held at the bulk's places. A held layer of O covers its back. Its lattice constants are r²SCAN+rVV10's. The full, ordered layer is an idealised ending. The clean slab was relaxed in each semilocal method, also from one random shake, which found nothing lower by over 0.02 eV.", "method": {"r²SCAN+rVV10": "Plane-wave PAW in the DFT code, with a cutoff of 570 eV (the middle of a smooth one), 3 × 3 k-points centred on Γ, Gaussian smearing of 0.15 eV extrapolated to zero, and a dipole correction. Spin is collinear, with a free moment. Each site and saddle is converged to 0.03 eV/Å on DFT's own forces, and each saddle's DFT curvature along its path is negative or nearly zero, unless a doubt says otherwise. Forces had an SCF tolerance of 1e-6 eV an atom, which is looser than the default. Each energy had the default, and the program's search for lower electronic states.", "rev-vdW-DF2": "Converged in the same way in the same cell, with a cutoff of 510 eV. Its points began at r²SCAN+rVV10's, and it had no search of its own for other sites or paths.", "RPBE": "Converged in the same way in the same cell, with a cutoff of 510 eV. r²SCAN+rVV10's points didn't give its barriers, so it had a search of its own, from those paths.", "search": "The learned potential PET-MAD-S v1.6.0, corrected to this case's 18 r²SCAN+rVV10 points, proposed the structures. From 6 unlike places it found 2 sites and traced 2 paths between sites. Exchange with the surface's atoms isn't covered. Every energy here is DFT's, but which sites a saddle joins, and the stability of each point in other directions, rest on that corrected potential.", "left_out": "The energies have no zero-point or thermal part, and no spin–orbit coupling. The cell is neutral, and the surface has no defects but those named."}, "known_errors": ["Against 87 measured barriers on flat faces, mostly of metals, r²SCAN+rVV10's median error is 26% (0.08 eV), more often too high than too low, which misses our mark of 20%. Between cases that share an adatom or a substrate and differ by over 0.1 eV, it has the right order in 169 of 186 pairs, with a mean error of 47% of the mean difference. The measurements have errors too, and those of different laboratories sometimes differ severalfold. Only 9 of them aren't on metals (Ge(001), Si(001), TiO2(110), graphene), and there the median error is 31% (0.09 eV), or 26% in PBEsol.", "Against 26 measured adsorption energies of metal atoms, nearly all on metals, r²SCAN+rVV10's median error is 26% (0.53 eV; always guessing the measured median gives 15%), and it binds too strongly in 21. That misses our mark of 10%.", "A harder search from other starts, begun on another potential, was made for 19 random cases of this sort (4 slower ones, on the less symmetric faces above all, had not ended, and may do worse). It changed 1 of 18 barriers by over 0.03 eV (+0.12 eV), and 3 more had a value in only one of the searches. Rearranged structures are only met by chance, and it met one over 0.1 eV below the usual search's lowest in 4 of those cases. In one its lowest site was 0.1 eV (3%) lower.", "Thicker or wider slabs of this sort weren't tried with an adatom."], "meanings": "An adsorption energy is from the clean slab and the free atom, and is negative where the atom binds. A barrier for hopping is the highest saddle on the lowest route that was found from the adatom's lowest site to a copy of it, less that site's energy. A structure counts as rearranged, and not as a site, if an atom of the slab has left its place, or if the adatom lies over 2 Å below where it would touch the slab from above (by covalent radii).", "doubts": ["Some of these results are doubtful; see the notes after them."], "energies_eV": {"barrier for hopping, in the easiest direction": {"r²SCAN+rVV10": 0.08, "rev-vdW-DF2": 0.134, "RPBE": 0.055}, "adsorption energy": {"r²SCAN+rVV10": -0.601, "rev-vdW-DF2": -0.565, "RPBE": -0.047}, "adsorption energy in the rearranged structure": {"r²SCAN+rVV10": -1.914}}, "agreement_between_methods": ["The barrier for hopping spans 0.079 eV among these 3 methods, or 88% of their mean size.", "The adsorption energy spans 0.554 eV among these 3 methods, or 137% of their mean size.", "They agree on the sign of each energy that more than one of them gives."], "rates_per_second": {"about": "At 25, 100, 250 and 400 °C, for crossing one copy of that saddle from the site that its barrier counts from, by transition-state theory with no tunnelling or recrossing. The prefactors haven't been checked against measurements, and an error of 0.1 eV in a barrier changes a rate 49-fold at 25 °C and 5.6-fold at 400 °C.", "hopping, in the easiest direction": {"prefactor": "6.2e12, 7.8e12, 1.1e13, 1.4e13 (assumed to be kT/h, so these rates may be tenfold off or more)", "note": "The barrier is under 3 kT from 25 °C in RPBE, and from 100 °C in r²SCAN+rVV10, and from 250 °C in rev-vdW-DF2. The motion is then no longer by separate hops, and the rate is only a scale.", "r²SCAN+rVV10": "2.8e11, 6.5e11, 1.8e12, 3.5e12", "rev-vdW-DF2": "3.4e10, 1.2e11, 5.6e11, 1.4e12", "RPBE": "7.3e11, 1.4e12, 3.2e12, 5.4e12", "fastest_over_slowest": "22, 12, 5.8, 3.9"}}, "routes_in_r²SCAN+rVV10": {"barrier for hopping, in the easiest direction": "Routes of this height span the whole plane. On the corrected potential one of them has 1 move, of 3.0 Å, and advances by (0.0, 3.0) Å."}, "sites_and_saddles_in_r²SCAN+rVV10": {"lowest site": {"nearest_neighbours_A": "1 O at 2.11, 3 Ti at 3.59", "height_over_the_clean_slab's_outermost_atom_A": 2.17, "most_displaced_atom_of_the_slab": "O, by 0.06 Å", "adatom's_Bader_charge_e": 0.23, "adatom's_Hirshfeld_moment_muB": 0.44, "cell's_moment_muB": 0.47, "change_in_the_work_function_eV": -0.32, "atoms_around_the_adatom_A": "Au 0.00 0.00 0.00; O 0.00 0.00 -2.11; Ti 0.87 1.50 -3.14; Ti -1.74 0.00 -3.14; Ti 0.87 -1.51 -3.14; O 0.00 2.99 -2.17; O -2.59 1.49 -2.17; O -2.59 -1.50 -2.17; O 2.59 1.49 -2.16; O 2.59 -1.49 -2.17; O 0.00 -2.99 -2.17"}, "saddle of the hop": {"energy_over_the_lowest_site_eV": 0.08, "nearest_neighbours_A": "1 O at 2.37, 1 Ti at 2.82", "height_over_the_clean_slab's_outermost_atom_A": 2.01, "most_displaced_atom_of_the_slab": "Ti, by 0.16 Å", "adatom's_Bader_charge_e": 0.1, "adatom's_Hirshfeld_moment_muB": 0.62, "cell's_moment_muB": 0.71, "change_in_the_work_function_eV": -0.17, "adatom's_rough_share_of_the_motion_along_the_path": 0.39, "atoms_around_the_adatom_A": "Au 0.00 0.00 0.00; O -0.64 1.12 -1.99; Ti 0.26 -0.44 -2.78; O -0.63 -1.96 -2.01; O 2.03 -0.43 -2.01; O -3.20 -0.43 -2.01; O 1.98 2.56 -2.01; Ti -2.35 1.07 -2.98; Ti 0.26 2.58 -2.98"}, "rearranged structure": {"energy_over_the_lowest_site_eV": -1.313, "nearest_neighbours_A": "1 Ti at 2.38", "height_over_the_clean_slab's_outermost_atom_A": 3.1, "most_displaced_atom_of_the_slab": "Ti, by 1.64 Å, with its neighbours 3 O at 1.83, 1 Au at 2.38 Å", "adatom's_Bader_charge_e": -0.44, "adatom's_Hirshfeld_moment_muB": 0.0, "change_in_the_work_function_eV": -0.56, "atoms_around_the_adatom_A": "Au 0.00 0.00 0.00; Ti 0.00 0.00 -2.38; O 1.74 0.00 -2.97; O -0.87 1.50 -2.98; O -0.87 -1.50 -2.98; O 1.72 2.98 -3.10; O 1.72 -2.99 -3.10; O -3.45 0.00 -3.10"}}, "in_the_other_searches": {"RPBE": {"lowest site": {"nearest_neighbours_A": "1 O at 2.22, 3 Ti at 3.74", "size_of_the_adatom's_moment_muB": 0.26}, "saddle of the easiest hop": {"nearest_neighbours_A": "1 O at 2.97", "size_of_the_adatom's_moment_muB": 0.84}}}, "clean_surface": {"work_function_eV": {"r²SCAN+rVV10": 5.64, "rev-vdW-DF2": 5.91, "RPBE": 5.61}, "top_layer's_d_band_centre_from_the_Fermi_level_eV": {"r²SCAN+rVV10": {"Ti": 0.68}}}, "free_atom": {"moment_muB": {"r²SCAN+rVV10": 1.0, "rev-vdW-DF2": 1.0, "RPBE": 1.0}}, "notes_on_the_results": {"doubts": ["The search met a structure in which the atom has gone beneath the surface, or displaced or reacted with its atoms, and which is 1.31 eV lower in r²SCAN+rVV10 and 1.63 eV lower in RPBE. So any barriers are those of a metastable adatom, and the barrier to that structure, which wasn't calculated, may be lower."]}, "run_times": ["r²SCAN+rVV10 relaxation of a clean slab (108 atoms): 578 s on 16 vCPUs (AMD EPYC).", "search for sites and paths on the learned potential PET-MAD-S v1.6.0 (109 atoms): 170 s on 8 vCPUs (AMD EPYC).", "r²SCAN+rVV10 single points that steer the search in the DFT code, 2 runs (109 atoms): 284 to 313 s each on 16 vCPUs (AMD EPYC, AMD EPYC 9755).", "search for sites and paths on the learned potential PET-MAD-S v1.6.0, corrected to the DFT points so far, 12 runs (109 atoms): 286 to 613 s each on 8 vCPUs (AMD EPYC, Intel Xeon).", "r²SCAN+rVV10 points that settle a minimum, and its search for lower states, in the DFT code, 2 runs (109 atoms): 848 to 1,498 s each on 16 vCPUs (AMD EPYC).", "r²SCAN+rVV10 points that settle a saddle, and its search for lower states, in the DFT code (109 atoms): 5,003 s on 16 vCPUs (Intel Xeon Platinum 8375C).", "r²SCAN+rVV10 single point of a clean slab, with the search for lower states, in the DFT code (108 atoms): 621 s on 16 vCPUs (AMD EPYC).", "r²SCAN+rVV10 states of a free atom in the DFT code (1 atoms): 41 s on 8 vCPUs (AMD EPYC).", "rev-vdW-DF2 relaxation of a clean slab, 2 runs (108 atoms): 31 to 286 s each on 16 vCPUs (AMD EPYC).", "rev-vdW-DF2 single point of a clean slab, with the search for lower states, in the DFT code (108 atoms): 261 s on 16 vCPUs (AMD EPYC).", "rev-vdW-DF2 states of a free atom in the DFT code (1 atoms): 26 s on 8 vCPUs (AMD EPYC).", "rev-vdW-DF2 points that settle a minimum, and its search for lower states, in the DFT code (109 atoms): 404 s on 16 vCPUs (AMD EPYC).", "rev-vdW-DF2 points that settle a saddle, and its search for lower states, in the DFT code (109 atoms): 1,210 s on 16 vCPUs (Intel Xeon).", "RPBE relaxation of a clean slab, 2 runs (108 atoms): 24 to 261 s each on 16 vCPUs (AMD EPYC).", "RPBE single point of a clean slab, with the search for lower states, in the DFT code (108 atoms): 226 s on 16 vCPUs (AMD EPYC).", "RPBE states of a free atom in the DFT code (1 atoms): 12 s on 8 vCPUs (AMD EPYC).", "RPBE points that settle a minimum, and its search for lower states, in the DFT code, 8 runs (109 atoms): 372 to 3,656 s each on 16 vCPUs (AMD EPYC, Intel Xeon, Intel Xeon Platinum 8488C).", "RPBE points that settle a saddle, and its search for lower states, in the DFT code, 12 runs (109 atoms): 357 to 1,482 s each on 16 vCPUs (AMD EPYC, Intel Xeon, Intel Xeon 6975P-C).", "RPBE single points that steer the search in the DFT code, 8 runs (109 atoms): 93 to 612 s each on 16 vCPUs (AMD EPYC, AMD EPYC 9755, Intel Xeon, Intel Xeon 6975P-C)."]}